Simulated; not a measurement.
{"formula": "EuSe", "space_group": "Fm-3m", "property": "relaxed structure and ground state", "method": {"name": "BEEF-vdW", "program": "VASP 6.6.1", "in_general": "The crystal is relaxed with density functional theory in VASP, a plane-wave PAW code, using BEEF-vdW, a nonlocal van der Waals functional that was trained on molecules, solids and surfaces, with spin. DFT starts from a learned potential's guess (PET-MAD or PET-OMat) where that lies near the starting structure, and from the starting structure too where the guess goes far. A few collinear magnetic orders are tried wherever a moment survives, and the relaxation keeps the starting symmetry unless such an order lowers it. All this is at 0 K, for perfectly ordered crystals, without zero-point energy, spin–orbit coupling or a Hubbard U. VASP gives the energies, forces and stresses, and our own optimiser moves the atoms and the cell, with the stress corrected for the finite cutoff.", "caveats": ["The ground state's runs didn't search the filling of the open d or f shell, so a state of lower energy, perhaps with a gap, may have been missed."]}, "notes": ["Eu's 4f electrons are in the valence. Functionals often place such levels poorly, and we haven't tested BEEF-vdW on them."], "structure": {"cell": {"a": 6.218}, "sites": [["Eu", "4a", 0, 0, 0], ["Se", "4b", 0.5, 0.5, 0.5]], "relaxed_in": "BEEF-vdW", "starting_structure": "a measured one from the Crystallography Open Database", "before_relaxation": {"space_group": "Fm-3m", "cell": {"a": 6.191}, "sites": [["Eu", "4a", 0, 0, 0], ["Se", "4b", 0.5, 0.5, 0.5]]}}, "values": {"volume_Å3_per_atom": 30.05, "density_g_per_cm3": 6.38, "formation_energy_eV_per_atom": -2.054, "band_gap_eV": 0.0, "magnetic_order": "ferromagnetic", "net_spin_moment_μB_per_formula_unit": 7.0, "largest_atomic_spin_moment_μB": 6.86}, "measured": ["Measured at an unlisted temperature: a = 6.191 Å (Wyckoff, Crystal Structures, volume 1, 1963; COD 9008634). The relaxed volume is 1.3% larger."], "notes_on_the_results": {"notes": ["Relaxed EuSe: space group Fm-3m, 2 atoms in the primitive cell, 30.05 Å³ per atom, 6.38 g/cm³", "Neighbours: Eu has 6 Se at 3.11 Å [EuSe₆ octahedron]. Se has 6 Eu at 3.11 Å.", "Formation energy: −2.054 eV per atom, from distorted bcc Eu (space group Cmme, antiferromagnetic in BEEF-vdW) and trigonal Se (space group P3_121).", "Magnetism: ferromagnetic, with a net moment of 7.00 μB per formula unit (μ₀M = 1.357 T). The pairs that Se bridges at over 140° are Eu–Se–Eu at 6.22 Å (180°). The moments within atomic spheres, whose radii are about 0.4 of each atom's shortest bond and so grow with it, are Eu 6.86, Se −0.07 μB.", "This is the lowest state found from five collinear starts. On the structure relaxed from parallel spins, rougher runs with fewer k-points give the states these energies in meV per Eu, by the share of Eu–Eu pairs that are opposed: parallel, 0; 1/4 at 4.40 Å and half at 6.22 Å, +10.3; half at 4.40 Å and all at 6.22 Å, +17.5; 2/3 at 4.40 Å and none at 6.22 Å, +18.8. With each relaxed and with the full k-points, the best other state of short period lies 16.6 meV per Eu higher. An order that turns over less often, as with two layers up and two down, or unevenly, as with one spin in four, lies closer to parallel spins, at +10.4 meV per Eu with the full k-points, but isn't counted as the best other state. The list leaves out further states, from +20 up.", "Band gap (BEEF-vdW): none, as the valence and conduction bands overlap, by at least 0.16 eV. The density of states at the Fermi level, averaged over about 0.1 eV, is 0.19 per eV per atom. Its spin polarisation is 100%, in favour of the majority spin. It is a half-metal: the minority spin has a gap of 2.42 eV, with the Fermi level 2.17 eV above the gap's lower edge."]}, "run_times": {"this_calculation": ["VASP, BEEF-vdW single point, 9 runs (spin-polarised): from 19 s (2 atoms, 5×5×5 k-mesh, light settings) to 12 min (8 atoms, 432 k-points) on 16 vCPUs, summing to 27 min.", "The learned potential PET-OMat, finite-difference Hessian to precondition DFT's relaxation, 3 runs: from 8 s (2 atoms) to 10 s (4 atoms) on 4 vCPUs (AMD EPYC), summing to 27 s.", "VASP, BEEF-vdW relaxation, 3 runs (spin-polarised, 3 steps): from 89 s (2 atoms, 9×9×9 k-mesh) to 9.2 min (4 atoms, 864 k-points) on 16 vCPUs, summing to 13 min.", "VASP, BEEF-vdW single point with band energies (2 atoms, 12×12×12 k-mesh, bands at 324 k-points, spin-polarised): 2.2 min on 16 vCPUs (Intel Xeon).", "Together these used 11 vCPU-hours."]}}